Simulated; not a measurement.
{"formula": "CuCrO2", "space_group": "R-3m", "property": "the elastic constants, and the bulk, shear and Young's moduli", "method": {"name": "small strains, starting from the crystal as relaxed in BEEF-vdW", "program": "VASP 6.6.1", "run_in": "BEEF-vdW", "as_run": ["VASP strained the relaxed crystal, in BEEF-vdW."], "by_quantity": ["bulk modulus: BEEF-vdW, Hill's mean"], "in_general": "The cell is strained slightly along each independent direction, its atoms are relaxed, and the elastic constants are read from the stresses, in the ground state's own method and magnetic order. The moduli are Hill's means for a dense polycrystal at 0 K. They say how a perfect crystal gives at first, and nothing of when it yields or breaks. Our DFT code, VASP or ABINIT gives the forces and stresses, and our own scripts fit the constants to them. Outside our DFT code they also relax the atoms, and they correct VASP's stress for its cutoff."}, "notes": ["VASP strained the relaxed crystal, in BEEF-vdW."], "values": {"bulk_modulus_in_GPa": 142, "shear_modulus_in_GPa": 53, "Young's_modulus_in_GPa": 142}, "structure": {"cell": {"a": 3.01, "c": 17.365}, "sites": [["Cu", "3a", 0, 0, 0], ["Cr", "3b", 0, 0, 0.5], ["O", "6c", 0, 0, 0.1079]], "relaxed_in": "BEEF-vdW", "starting_structure": "a measured one from the Crystallography Open Database"}, "notes_on_the_results": {"notes": ["Elastic constants in GPa (atoms relaxed under strains of about 1%, x along a and y in the plane of a and b, averaged over magnetic domains): C₁₁ = 196, C₁₂ = 63.4, C₁₃ = 116, C₃₃ = 409, C₄₄ = 30.9, C₁₄ = −4.0.", "A polycrystal, by Hill's mean: bulk modulus 142 GPa, shear modulus 53.1 GPa, Young's modulus 142 GPa, Poisson's ratio 0.33."]}, "run_times": {"this_calculation": ["The learned potential PET-OMat, finite-difference Hessian to precondition DFT's relaxation, 13 runs (16 atoms): 9 to 10 s each on 4 vCPUs (Intel Xeon), summing to 2.1 min.", "VASP, BEEF-vdW relaxation in a fixed cell for the elastic constants, 13 runs (16 atoms, 120 k-points, spin-polarised): from 7.9 min (3 steps) to 18 min (4 steps) on 32 vCPUs, summing to 2.6 h.", "Together these used 82 vCPU-hours."]}}